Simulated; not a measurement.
{"material": "amorphous Ga₀.₆Sr₀.₄O₁.₃ on GaN", "family": "amorphous insulators on GaN and silicon carbide", "design": {"channel": "GaN", "host": "Ga", "guest": "Sr", "share": 0.4, "nitrogen": 0}, "what": "one cell of amorphous Ga₀.₆Sr₀.₄O₁.₃", "formula": "Ga30Sr20O65", "method": "Quenched from the melt with the learned potential PET-MAD, which also gave the vibrations, and relaxed with its cell in r²SCAN (our DFT code). The gap with vibrations is from one snapshot, so its difference from the gap at rest is noisy. A gap is at Γ. It passes over one filled level for every 20 anions, and up to as many empty ones that are spread over fewer than ten atoms. The optical permittivity is from r²SCAN in VASP.", "check_against_measurements": {"summary": "Barriers for holes were compared with 18 photoemission values from three groups, mostly of simple oxides on GaN. A change of insulator within one group's values was 0.63 eV off, against 1.03 eV for predicting no change, but among the metal oxides alone it was hardly better than predicting no change. Barriers for electrons failed the same check (1.6 eV off, no better than no change), and oxynitrides, the interface's own dipole and the other properties are unchecked.", "properties": {"barrier for holes": {"bar": "missed, with an error in a change of 0.63 eV, where 0.5 was allowed and predicting no change gives 1.03", "least_change_taken_as_resolved": "0.65 eV"}}, "failed": {"barrier for electrons": "an error in a change of 1.63 eV, against a bar of 0.50 and 1.60 for predicting no change"}}, "known_limit": "Against 12 measured cases on GaN and SiC, ten of this method's conduction edges were within about 0.8 eV, as often high as low. MgO's was about 3 eV too low, and that of an oxide of Al and Ti 1.5 eV too high. So a change in the barrier for electrons between insulators was no better than predicting none.", "caveats": ["By our own rule, a cell is partly crystallised if its cations' strongest Bragg peak is over half a perfect crystal's. Glassy ones have 0.15 to 0.4 of it, and some lie between.", "The hybrid's gaps of these glasses can miss those of real films by about 2 eV either way. Silica's is 9.9 eV against a measured 8.9 (Afanas'ev and Stesmans, 2000), and MgO's barriers on GaN are 2.3 eV for holes and 0.1 for electrons, against a measured 1.2 and 2.8 (Supardan and colleagues, 2019)."], "quench_ps": 13.8, "partly_crystallised": false, "density_g_cm3": 4.584, "optical_permittivity_zz": 3.171, "gap_ev": {"r2scan": 2.798, "hse06": 3.875, "dielectric_dependent_pbe0": 5.228, "dielectric_dependent_pbe0_with_vibrations": 5.049}, "cations": {"Ga": {"anions_around": 4.1, "median_bond_angstrom": 1.86}, "Sr": {"anions_around": 6.05, "median_bond_angstrom": 2.569}}, "largest_force_left_ev_angstrom": 0.055, "structure_from_learned_potential": {"lattice_angstrom": [[12.097, 0.0, 0.0], [0.0, 12.097, 0.0], [0.0, 0.0, 12.097]], "sites_fractional": [["O", 0.9159, 0.6409, 0.1191], ["Ga", 0.0221, 0.7189, 0.2], ["O", 0.6938, 0.0553, 0.8202], ["O", 0.5194, 0.4007, 0.4858], ["Ga", 0.7371, 0.8982, 0.4571], ["O", 0.0129, 0.8682, 0.1827], ["Sr", 0.2011, 0.9111, 0.1282], ["Sr", 0.326, 0.082, 0.381], ["Ga", 0.374, 0.8205, 0.9431], ["Sr", 0.7943, 0.8064, 0.7347], ["O", 0.4186, 0.5451, 0.0224], ["Ga", 0.0531, 0.2802, 0.3886], ["O", 0.3941, 0.1782, 0.5594], ["Sr", 0.3472, 0.1606, 0.0388], ["O", 0.0497, 0.4307, 0.3932], ["Sr", 0.8218, 0.9505, 0.1846], ["Ga", 0.3628, 0.9935, 0.812], ["Ga", 0.7037, 0.5395, 0.5887], ["O", 0.1572, 0.1743, 0.3444], ["Sr", 0.993, 0.4228, 0.6041], ["O", 0.4094, 0.515, 0.2987], ["O", 0.1765, 0.6153, 0.7517], ["Sr", 0.521, 0.6515, 0.1687], ["O", 0.6709, 0.5555, 0.282], ["O", 0.3781, 0.9137, 0.5215], ["Sr", 0.8891, 0.5191, 0.2936], ["O", 0.6391, 0.2094, 0.5812], ["O", 0.2334, 0.8759, 0.339], ["Sr", 0.6139, 0.9426, 0.9776], ["O", 0.6886, 0.2119, 0.2544], ["O", 0.7965, 0.144, 0.0766], ["Ga", 0.8222, 0.5444, 0.8227], ["O", 0.615, 0.3558, 0.0724], ["O", 0.1493, 0.6418, 0.1864], ["O", 0.594, 0.302, 0.7959], ["O", 0.195, 0.4767, 0.943], ["O", 0.0998, 0.99, 0.56], ["Ga", 0.9214, 0.6936, 0.4888], ["Sr", 0.4857, 0.7452, 0.6247], ["O", 0.9522, 0.0498, 0.8897], ["Sr", 0.1788, 0.611, 0.4116], ["Ga", 0.4297, 0.5301, 0.4507], ["Ga", 0.1838, 0.3497, 0.8575], ["O", 0.2554, 0.0034, 0.7105], ["Ga", 0.6594, 0.2074, 0.1013], ["Ga", 0.8815, 0.2556, 0.1365], ["Sr", 0.5677, 0.3828, 0.2805], ["O", 0.3046, 0.4955, 0.5384], ["O", 0.5581, 0.144, 0.0049], ["O", 0.3118, 0.9642, 0.9526], ["O", 0.8638, 0.6734, 0.8891], ["Ga", 0.2378, 0.9152, 0.5887], ["O", 0.7258, 0.7882, 0.353], ["O", 0.9913, 0.6979, 0.3545], ["Ga", 0.1334, 0.2045, 0.1929], ["Ga", 0.9858, 0.9236, 0.636], ["O", 0.7114, 0.6013, 0.7303], ["O", 0.4708, 0.8258, 0.0616], ["O", 0.0198, 0.6177, 0.5749], ["O", 0.6603, 0.8535, 0.5897], ["Ga", 0.6074, 0.0948, 0.3095], ["Ga", 0.5869, 0.1612, 0.857], ["O", 0.8032, 0.597, 0.48], ["Ga", 0.2646, 0.5139, 0.6804], ["Ga", 0.3171, 0.5713, 0.9125], ["O", 0.36, 0.023, 0.1897], ["O", 0.4496, 0.8579, 0.8102], ["O", 0.7554, 0.8332, 0.0365], ["O", 0.3799, 0.6823, 0.4647], ["Sr", 0.1383, 0.1664, 0.6608], ["O", 0.2681, 0.7145, 0.9431], ["Sr", 0.2674, 0.483, 0.1524], ["O", 0.9598, 0.2835, 0.0068], ["Ga", 0.7046, 0.2959, 0.689], ["Ga", 0.6767, 0.6547, 0.3922], ["O", 0.4943, 0.1914, 0.352], ["Sr", 0.5591, 0.4778, 0.9004], ["Sr", 0.5432, 0.0233, 0.6116], ["O", 0.8729, 0.0207, 0.6654], ["O", 0.0607, 0.254, 0.835], ["Ga", 0.0341, 0.1531, 0.9583], ["O", 0.2436, 0.2918, 0.1497], ["Ga", 0.8022, 0.694, 0.0311], ["Ga", 0.3595, 0.8147, 0.3944], ["O", 0.6851, 0.5905, 0.0355], ["Ga", 0.0988, 0.7112, 0.6673], ["O", 0.8507, 0.9834, 0.3855], ["Ga", 0.7366, 0.4499, 0.0618], ["O", 0.2942, 0.2505, 0.8714], ["O", 0.1202, 0.1048, 0.074], ["O", 0.8948, 0.8301, 0.5455], ["O", 0.0121, 0.814, 0.7393], ["Ga", 0.5087, 0.2511, 0.4936], ["O", 0.1933, 0.3782, 0.7028], ["O", 0.587, 0.6059, 0.5135], ["Ga", 0.4696, 0.9215, 0.189], ["O", 0.6041, 0.9984, 0.1887], ["O", 0.1871, 0.7762, 0.5649], ["O", 0.4646, 0.1033, 0.7886], ["O", 0.9863, 0.2374, 0.2435], ["Sr", 0.8209, 0.1425, 0.4915], ["O", 0.9551, 0.4695, 0.8007], ["O", 0.8319, 0.2431, 0.7675], ["Ga", 0.8419, 0.09, 0.7985], ["O", 0.3867, 0.5211, 0.7809], ["O", 0.772, 0.4091, 0.6172], ["Ga", 0.9145, 0.3357, 0.8678], ["O", 0.7798, 0.4244, 0.913], ["O", 0.6399, 0.0244, 0.4376], ["O", 0.471, 0.8127, 0.2922], ["Sr", 0.0392, 0.9111, 0.381], ["O", 0.9979, 0.236, 0.5223], ["Sr", 0.3988, 0.297, 0.7147], ["Sr", 0.0646, 0.6314, 0.9293], ["O", 0.8247, 0.3921, 0.165]]}, "structure_after_r2scan": {"lattice_angstrom": [[12.095, 0.181, -0.337], [0.181, 12.159, 0.009], [-0.337, 0.009, 12.044]], "sites_fractional": [["O", 0.9099, 0.6414, 0.1219], ["Ga", 0.0182, 0.7183, 0.2012], ["O", 0.7001, 0.0534, 0.8226], ["O", 0.5274, 0.4005, 0.4849], ["Ga", 0.7368, 0.8957, 0.4555], ["O", 0.0107, 0.8665, 0.1798], ["Sr", 0.1978, 0.915, 0.1306], ["Sr", 0.3349, 0.0812, 0.3851], ["Ga", 0.3671, 0.8192, 0.9433], ["Sr", 0.7944, 0.8109, 0.7402], ["O", 0.4165, 0.5434, 0.0189], ["Ga", 0.0567, 0.2844, 0.3929], ["O", 0.4134, 0.1737, 0.5555], ["Sr", 0.3499, 0.1587, 0.0435], ["O", 0.0459, 0.4339, 0.3979], ["Sr", 0.8207, 0.9562, 0.177], ["Ga", 0.3643, 0.9928, 0.8103], ["Ga", 0.6998, 0.5399, 0.5887], ["O", 0.1743, 0.192, 0.3553], ["Sr", 0.9836, 0.4271, 0.6031], ["O", 0.413, 0.5169, 0.2967], ["O", 0.1885, 0.6153, 0.7498], ["Sr", 0.5167, 0.6462, 0.1649], ["O", 0.6711, 0.5531, 0.281], ["O", 0.3766, 0.9098, 0.5253], ["Sr", 0.8854, 0.5251, 0.2938], ["O", 0.6518, 0.2059, 0.5761], ["O", 0.23, 0.8839, 0.3388], ["Sr", 0.5971, 0.9411, 0.9731], ["O", 0.6913, 0.2049, 0.2561], ["O", 0.8025, 0.1505, 0.0761], ["Ga", 0.8141, 0.5464, 0.8241], ["O", 0.6187, 0.3604, 0.0722], ["O", 0.146, 0.6383, 0.1973], ["O", 0.5925, 0.2969, 0.7896], ["O", 0.1925, 0.4794, 0.9385], ["O", 0.0895, 0.9885, 0.5614], ["Ga", 0.9161, 0.6938, 0.4885], ["Sr", 0.491, 0.7479, 0.6235], ["O", 0.9659, 0.0542, 0.8916], ["Sr", 0.1739, 0.6032, 0.4121], ["Ga", 0.4315, 0.5296, 0.45], ["Ga", 0.1849, 0.3522, 0.8544], ["O", 0.2577, 0.0111, 0.7025], ["Ga", 0.6656, 0.2129, 0.1016], ["Ga", 0.8903, 0.2585, 0.1359], ["Sr", 0.5692, 0.383, 0.2796], ["O", 0.3115, 0.4861, 0.5367], ["O", 0.5634, 0.1478, 0.0047], ["O", 0.3119, 0.9666, 0.9489], ["O", 0.858, 0.6747, 0.8896], ["Ga", 0.2357, 0.9173, 0.585], ["O", 0.728, 0.7814, 0.3563], ["O", 0.9855, 0.7001, 0.3563], ["Ga", 0.1448, 0.2113, 0.2009], ["Ga", 0.9833, 0.9199, 0.6378], ["O", 0.702, 0.6064, 0.728], ["O", 0.4681, 0.8225, 0.0648], ["O", 0.0235, 0.6184, 0.5749], ["O", 0.6612, 0.8516, 0.5887], ["Ga", 0.6044, 0.0935, 0.3048], ["Ga", 0.5931, 0.1604, 0.8576], ["O", 0.8031, 0.5927, 0.4861], ["Ga", 0.2651, 0.5072, 0.6744], ["Ga", 0.3112, 0.5718, 0.9051], ["O", 0.3625, 0.0192, 0.194], ["O", 0.4455, 0.852, 0.8145], ["O", 0.7512, 0.8377, 0.0266], ["O", 0.3701, 0.6789, 0.4666], ["Sr", 0.116, 0.1609, 0.6689], ["O", 0.2626, 0.7157, 0.9439], ["Sr", 0.2679, 0.4856, 0.1476], ["O", 0.9652, 0.2877, 0.0106], ["Ga", 0.7049, 0.2946, 0.6887], ["Ga", 0.6733, 0.6526, 0.3913], ["O", 0.4959, 0.1964, 0.345], ["Sr", 0.5541, 0.4724, 0.8983], ["Sr", 0.554, 0.0249, 0.6136], ["O", 0.8751, 0.0228, 0.6679], ["O", 0.0606, 0.2607, 0.8391], ["Ga", 0.0426, 0.16, 0.9627], ["O", 0.2484, 0.2951, 0.1492], ["Ga", 0.7956, 0.6968, 0.0286], ["Ga", 0.3551, 0.8119, 0.3951], ["O", 0.6821, 0.5936, 0.0324], ["Ga", 0.1047, 0.7126, 0.6651], ["O", 0.8465, 0.9784, 0.3809], ["Ga", 0.7379, 0.4537, 0.0621], ["O", 0.294, 0.248, 0.8714], ["O", 0.1294, 0.1089, 0.0824], ["O", 0.889, 0.8289, 0.5482], ["O", 0.0178, 0.81, 0.7434], ["Ga", 0.5172, 0.2517, 0.49], ["O", 0.1869, 0.3785, 0.698], ["O", 0.5828, 0.6074, 0.5061], ["Ga", 0.4717, 0.9142, 0.1942], ["O", 0.6024, 0.9916, 0.1884], ["O", 0.181, 0.781, 0.5614], ["O", 0.471, 0.0938, 0.7925], ["O", 0.996, 0.2343, 0.2466], ["Sr", 0.821, 0.1429, 0.4785], ["O", 0.9493, 0.4739, 0.8022], ["O", 0.8327, 0.2424, 0.7735], ["Ga", 0.8458, 0.0899, 0.8023], ["O", 0.3842, 0.5086, 0.7824], ["O", 0.7684, 0.4103, 0.6249], ["Ga", 0.915, 0.3404, 0.8694], ["O", 0.7787, 0.4269, 0.9137], ["O", 0.6369, 0.021, 0.4351], ["O", 0.4674, 0.8054, 0.298], ["Sr", 0.0364, 0.9025, 0.3823], ["O", 0.9931, 0.2396, 0.5193], ["Sr", 0.3913, 0.286, 0.7111], ["Sr", 0.0607, 0.638, 0.9186], ["O", 0.8288, 0.3921, 0.168]]}, "run_times": ["r²SCAN and HSE06 on the channel's crystal in our DFT code (4 atoms): 11 s on 16 vCPUs (Intel Xeon).", "melt, quench and vibrations of the glass with PET-MAD, 6 runs (115 atoms): 1,985 to 2,246 s each on 4 vCPUs (AMD EPYC).", "r²SCAN relaxation of the glass in our DFT code, 6 runs (115 atoms): 296 to 980 s each on 16 vCPUs (AMD EPYC, Intel Xeon).", "levels of the glass in our DFT code, once with HSE06 and twice with dielectric-dependent PBE0, 6 runs (115 atoms): 406 to 691 s each on 16 vCPUs (AMD EPYC, Intel Xeon).", "melt and quench of the insulator on the channel with PET-MAD, 10 runs (292 atoms): 521 to 1,755 s each on 16 vCPUs (AMD EPYC, Intel Xeon).", "r²SCAN relaxation of the stack in our DFT code, 10 runs (382 atoms): 406 to 912 s each on 16 vCPUs (Intel Xeon)."]}